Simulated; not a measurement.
{"property": "binding energies and charge levels of a defect pair", "host": "α-Al₂O₃", "formula": "Al2O3", "space_group": "R-3c", "defect": "Mg on a site of Al next to Zr on a site of Al", "symbol": "Mg_Al–Zr_Al", "method": "The defects' values and the gaps are calculated by DFT, and not measured. The main ones are the hybrid HSE06's, with PBE0's and r²SCAN's beside them where those were obtained. The program is the DFT code, a plane-wave PAW code, at 420 eV, with one mean-value k-point in each supercell. In every functional the cell is held at r²SCAN's lattice, and the host's sites and the distances between them are r²SCAN's. At each charge r²SCAN relaxed many starts in the small cell (sites, bonds made or broken, spins and random moves), and the best of those in the main cell. HSE06 then relaxed the best few at the charges that might be stable, with further starts where a carrier might settle on one atom. PBE0, whose gap is wider, relaxed HSE06's lowest states again. Charged cells have Kumagai and Oba's correction (Phys. Rev. B 89, 195205), by our own code, with the static permittivity. Band edges are the perfect crystal's in the same functional, a hybrid's from a coarse mesh plus r²SCAN's change to a fine one, and they aren't shifted to the measured gap. As a check of the size, r²SCAN's lowest structures were relaxed again in the large cell. There is no spin–orbit coupling, dispersion term or vibrational energy. Each run's spin is collinear and fixed. Open shells with no net spin were tried only on dangling bonds in a covalent crystal, or where some moments had turned over by themselves. Holes on separate anions were mostly tried only with parallel spins, so their net spin is undecided.", "known_error": "Against 60 measured levels of pairs, most of them in Si and none a deep one in an oxide, this method's HSE06 missed by 0.09 eV on average and by at most 0.42, so close levels or spins may be in the wrong order, and 14 of the 60 came out metastable or at or beyond a band's edge. Against 18 measured binding energies HSE06 missed by 0.21 eV on average and by at most 0.74, nearly always binding too strongly. Other functionals' values weren't checked against measurements. Levels in wide-gap oxides and nitrides are probably less sure, since they move with the share of exact exchange. The large cell moved about 95% of r²SCAN's levels and bindings by 0.09 eV or less, though it tends to move a layered host's further. Searching 61 defects again, with three times the random moves, found a lower state in HSE06 for 5 of them, by 0.2 to 0.5 eV, and at 7 of 183 stable charges.", "definitions": "The two parts are nearest neighbours of their kinds of site, and an interstitial lies beside its partner or on an atom beside it. A binding energy is the separate parts' energy less the pair's, so it's positive where they attract. At a fixed charge the parts share it in the cheapest way that their counted states allow, which may leave a hole (h⁺) or an electron (e⁻) to the crystal. At a given Fermi level each has its own stable charge, and electrons come and go at that level. A neutral defect is the lowest of its neutral state and its charged ones with their carriers given to the crystal, at the band's edge or self-trapped. Each charge has the lowest sites, shape and spin that were found for it, so a level may join states on unlike sites. Levels are thermodynamic. Stable charges, structures and unlabelled values are HSE06's. A level at or just beyond an edge is of a localised state, and may lie inside the real gap, above all where HSE06's is too narrow. Another functional's values are for the same charges, from its own valence band, and may lie outside its own gap. They're left out where no such state was obtained in it, or its lowest isn't counted. A state isn't counted if a carrier has over 30% of its weight spread on the far half of the atoms, so shallow, hydrogen-like levels are missing, and such a donor or acceptor shows as charged across the gap. Nor is one in which the host breaks down at an extreme charge, by joining its anions with more holes than the parts bring or by further atoms leaving their sites, though most that have a milder charge's shape do count, as do most pairs with v_O at +2. Such states weren't searched in full. A state's energy is its cell's less the perfect cell's, with its electrons exchanged at the valence band's top and no reservoir for its atoms. Its nearest atoms are in Å from its middle. An atom's moment is the spin in its share of the cell, which can be a neighbour's dangling bond's. A small v is a vacancy.", "notes_with_values_in_HSE06_unless_they_name_another_method": ["Some of these results are doubtful; see the notes after them."], "band_gap_eV": {"HSE06": 8.11, "PBE0": 8.86, "r2SCAN": 7.14}, "binding_energies": {"at_fixed_charge": [{"reaction": "Mg_Al(0) + Zr_Al(+1) → Mg_Al–Zr_Al(+1)", "binding_eV": {"HSE06": 0.26, "PBE0": 0.26}}, {"reaction": "Mg_Al(-1) + Zr_Al(+1) → Mg_Al–Zr_Al(0)", "binding_eV": {"HSE06": 0.57, "PBE0": 0.57, "r2SCAN": 0.57, "r2SCAN_in_the_large_cell": 0.58}}, {"reaction": "Mg_Al(-1) + Zr_Al(0) → Mg_Al–Zr_Al(-1)", "binding_eV": {"HSE06": 0.14, "PBE0": 0.14, "r2SCAN": 0.14, "r2SCAN_in_the_large_cell": 0.15}}, {"reaction": "Mg_Al(-1) + Zr_Al(-1) → Mg_Al–Zr_Al(-2)", "binding_eV": {"HSE06": -0.41, "PBE0": -0.41, "r2SCAN": -0.42, "r2SCAN_in_the_large_cell": -0.41}}], "by_fermi_level_in_HSE06": [{"fermi_level": "the valence band's top", "reaction": "Mg_Al(+1) + Zr_Al(+1) + e⁻ → Mg_Al–Zr_Al(+1)", "binding_eV": {"HSE06": -0.03}}, {"fermi_level": "mid-gap", "reaction": "Mg_Al(-1) + Zr_Al(+1) → Mg_Al–Zr_Al(0)", "binding_eV": {"HSE06": 0.57}}, {"fermi_level": "the conduction band's bottom", "reaction": "Mg_Al(-1) + Zr_Al(-1) → Mg_Al–Zr_Al(-2)", "binding_eV": {"HSE06": -0.41}}], "between_neutral_defects_in_HSE06": {"binding_eV": {"HSE06": 6.02}, "with_their_carriers_in_the_crystal": []}, "further_apart_in_r2SCAN": {"charge": 0, "about": "Some pairings beyond nearest neighbours, on the nearest pair's kinds of site, each relaxed once at its spin, with no search. A negative energy means that it's bound more strongly.", "pairings": [{"sites_apart_Å": 3.85, "energy_above_the_nearest_pair_eV": {"r2SCAN": 0.15}}]}}, "stable_charges_in_HSE06": [1, 0, -1, -2], "charge_transition_levels": [{"transition": "(+1/0)", "above_valence_band_eV": {"HSE06": 0.38, "PBE0": 0.75}, "below_conduction_band_in_HSE06_eV": 7.73}, {"transition": "(0/-1)", "above_valence_band_eV": {"HSE06": 6.56, "PBE0": 6.95, "r2SCAN": 5.84, "r2SCAN_in_the_large_cell": 5.83}, "below_conduction_band_in_HSE06_eV": 1.54}, {"transition": "(-1/-2)", "above_valence_band_eV": {"HSE06": 7.92, "PBE0": 8.32, "r2SCAN": 7.13, "r2SCAN_in_the_large_cell": 7.13}, "below_conduction_band_in_HSE06_eV": 0.18}], "parts_alone": {"Mg_Al": {"stable_charges_in_HSE06": [1, 0, -1], "charge_transition_levels": [{"transition": "(+1/0)", "above_valence_band_eV": {"HSE06": 0.28, "PBE0": 0.66}, "below_conduction_band_in_HSE06_eV": 7.82}, {"transition": "(0/-1)", "above_valence_band_eV": {"HSE06": 0.69, "PBE0": 1.06, "r2SCAN": 0.21, "r2SCAN_in_the_large_cell": 0.2}, "below_conduction_band_in_HSE06_eV": 7.42}]}, "Zr_Al": {"stable_charges_in_HSE06": [1, 0, -1], "charge_transition_levels": [{"transition": "(+1/0)", "above_valence_band_eV": {"HSE06": 6.14, "PBE0": 6.52, "r2SCAN": 5.41, "r2SCAN_in_the_large_cell": 5.41}, "below_conduction_band_in_HSE06_eV": 1.97}, {"transition": "(0/-1)", "above_valence_band_eV": {"HSE06": 7.37, "PBE0": 7.77, "r2SCAN": 6.57, "r2SCAN_in_the_large_cell": 6.56}, "below_conduction_band_in_HSE06_eV": 0.73}]}}, "states": [{"method": "HSE06", "charge": 2, "stable_for_fermi_levels_eV": null, "net_spin_μB": 2, "structure": "One Mg lies on a 6-fold site of Al, with 6 O at 1.92 to 2.31 Å. One Zr lies on a 6-fold site of Al, with 6 O at 1.98 to 2.16 Å. Those two atoms are 2.84 Å apart. Its largest moments, in μB, are 0.66 on O, 0.52 on O and 0.38 on O.", "energy_eV": {"HSE06": -5033.181}, "of_which_Kumagai_Oba_correction_eV": 0.902}, {"method": "HSE06", "charge": 1, "stable_for_fermi_levels_eV": [0.0, 0.38], "net_spin_μB": 1, "structure": "One Mg lies on a 6-fold site of Al, with 6 O at 1.89 to 2.37 Å. One Zr lies on a 6-fold site of Al, with 6 O at 1.98 to 2.17 Å. Those two atoms are 2.86 Å apart. Its largest moments, in μB, are 0.61 on O and 0.29 on O.", "energy_eV": {"HSE06": -5033.318}, "of_which_Kumagai_Oba_correction_eV": 0.313, "nearest_atoms": ["Mg -0.01 -1.37 0.39", "Zr 0.01 1.37 -0.39", "O -0.98 -2.84 1.09", "O 1.78 -1.48 1.09", "O -0.77 0.23 1.17", "O 0.85 -0.24 -1.17", "O -1.82 1.51 -1.13", "O 1.00 2.94 -1.12", "O -1.44 -1.36 -1.15", "O 1.52 1.45 1.11", "O -0.78 2.74 1.10", "O 0.87 -2.77 -1.30", "O 1.48 -4.04 -3.20"], "next_state_found": {"method": "HSE06", "higher_by_eV": {"HSE06": 0.04}, "net_spin_μB": 1, "structure": "One Mg lies on a 6-fold site of Al, with 6 O at 1.91 to 2.41 Å. One Zr lies on a 6-fold site of Al, with 6 O at 1.98 to 2.17 Å. Those two atoms are 3.45 Å apart. Its largest moments, in μB, are 0.64 on O and 0.26 on O."}}, {"method": "HSE06", "charge": 0, "stable_for_fermi_levels_eV": [0.38, 6.56], "net_spin_μB": 0, "structure": "One Mg lies on a 6-fold site of Al, with 6 O at 1.90 to 2.14 Å. One Zr lies on a 6-fold site of Al, with 6 O at 1.95 to 2.17 Å. Those two atoms are 2.89 Å apart.", "energy_eV": {"HSE06": -5032.941}, "of_which_Kumagai_Oba_correction_eV": 0, "nearest_atoms": ["Mg 0.01 -1.40 0.35", "Zr -0.01 1.40 -0.35", "O -1.01 -2.79 1.14", "O 1.78 -1.42 1.13", "O 0.86 -0.15 -1.16", "O -1.84 1.56 -1.11", "O -0.76 0.24 1.20", "O 0.99 2.96 -1.10", "O 0.76 -2.63 -1.13", "O -1.49 -1.29 -1.11", "O 1.51 1.49 1.14", "O -0.79 2.77 1.14"], "next_state_found": {"method": "HSE06", "higher_by_eV": {"HSE06": 0.11}, "net_spin_μB": 0, "structure": "One Mg lies on a 6-fold site of Al, with 6 O at 1.92 to 2.12 Å. One Zr lies on a 6-fold site of Al, with 6 O at 1.94 to 2.16 Å. Those two atoms are 3.47 Å apart."}}, {"method": "HSE06", "charge": -1, "stable_for_fermi_levels_eV": [6.56, 7.92], "net_spin_μB": 1, "structure": "One Mg lies on a 6-fold site of Al, with 6 O at 1.91 to 2.13 Å. One Zr lies on a 6-fold site of Al, with 6 O at 1.97 to 2.21 Å. Those two atoms are 2.83 Å apart. Its largest moments, in μB, are 0.69 on Zr.", "energy_eV": {"HSE06": -5026.376}, "of_which_Kumagai_Oba_correction_eV": 0.02, "nearest_atoms": ["Mg -0.02 -1.37 0.35", "Zr 0.02 1.37 -0.35", "O -1.03 -2.79 1.14", "O 1.76 -1.43 1.13", "O 0.85 -0.21 -1.20", "O -0.81 0.21 1.25", "O 1.03 3.03 -1.12", "O -1.92 1.58 -1.11", "O -1.52 -1.30 -1.12", "O 0.74 -2.66 -1.13", "O 1.53 1.50 1.20", "O -0.81 2.77 1.15"], "next_state_found": {"method": "HSE06", "higher_by_eV": {"HSE06": 0.05}, "net_spin_μB": 1, "structure": "One Zr lies on a 6-fold site of Al, with 6 O at 2.02 to 2.17 Å. One Mg lies on a 6-fold site of Al, with 6 O at 1.94 to 2.13 Å. Those two atoms are 2.81 Å apart. Its largest moments, in μB, are 0.68 on Zr."}}, {"method": "HSE06", "charge": -2, "stable_for_fermi_levels_eV": [7.92, 8.11], "net_spin_μB": 2, "structure": "One Zr lies on a 6-fold site of Al, with 6 O at 2.13 to 2.21 Å. One Mg lies on a 6-fold site of Al, with 6 O at 1.96 to 2.10 Å. Those two atoms are 2.82 Å apart. Its largest moments, in μB, are 1.29 on Zr, 0.10 on O, 0.10 on O and 0.10 on O.", "energy_eV": {"HSE06": -5018.454}, "of_which_Kumagai_Oba_correction_eV": 0.397, "nearest_atoms": ["Zr 0.00 0.00 -1.41", "Mg 0.00 0.00 1.41", "O -0.76 1.60 2.25", "O 1.77 -0.14 2.25", "O -1.01 -1.46 2.25", "O -1.63 0.03 0.09", "O 0.84 1.40 0.09", "O 0.79 -1.42 0.09", "O -1.11 1.63 -2.21", "O 1.97 0.15 -2.21", "O -0.86 -1.78 -2.21"], "next_state_found": {"method": "HSE06", "higher_by_eV": {"HSE06": 0.02}, "net_spin_μB": 2, "structure": "One Mg lies on a 6-fold site of Al, with 6 O at 1.92 to 2.11 Å. One Zr lies on a 6-fold site of Al, with 6 O at 2.10 to 2.25 Å. Those two atoms are 3.54 Å apart. Its largest moments, in μB, are 1.29 on Zr and 0.12 on O."}}, {"method": "HSE06", "charge": -3, "stable_for_fermi_levels_eV": null, "net_spin_μB": 1, "structure": "One Mg lies on a 6-fold site of Al, with 6 O at 1.95 to 2.12 Å. One Zr lies on a 6-fold site of Al, with 6 O at 2.08 to 2.23 Å. Those two atoms are 2.95 Å apart. Of the host's other atoms, these have drawn together: Al–Al from 3.85 to 2.63 Å. Of the host's other atoms, these have drawn apart: O–Al from 1.97 to 2.67 Å, Al–O from 1.97 to 2.86 Å and Al–O from 1.97 to 2.85 Å. Its largest moments, in μB, are 0.64 on Zr.", "energy_eV": {"HSE06": -5009.894}, "of_which_Kumagai_Oba_correction_eV": 0.918}, {"method": "HSE06", "charge": -4, "stable_for_fermi_levels_eV": null, "net_spin_μB": 2, "structure": "One Mg lies on a 6-fold site of Al, with 6 O at 1.93 to 2.12 Å. One Zr lies on a 6-fold site of Al, with 6 O at 2.15 to 2.28 Å and 3 Al at 2.63 to 2.68 Å. Those two atoms are 2.94 Å apart. Of the host's other atoms, these have drawn together: Al–Al from 3.85 to 2.61 Å. Of the host's other atoms, these have drawn apart: Al–O from 1.97 to 2.59 Å, Al–O from 1.97 to 2.72 Å and Al–O from 1.97 to 2.71 Å. Its largest moments, in μB, are 1.10 on Zr and 0.14 on O.", "energy_eV": {"HSE06": -5001.51}, "of_which_Kumagai_Oba_correction_eV": 1.893}], "search": {"charges_tried": [-4, -3, -2, -1, 0, 1, 2], "r2SCAN_relaxations_in_the_small_cell": 386, "r2SCAN_relaxations_in_the_main_cell": 47, "HSE06_relaxations": 35}, "host_crystal": {"lattice": "relaxed in r²SCAN", "primitive_cell_Å": ["-4.7587 0.0000 0.0000", "2.3794 -4.1212 0.0000", "-2.3794 1.3737 4.3315"], "atoms_Å": ["Al -4.7587 0.0000 1.9243", "Al 0.0000 -2.7474 2.4072", "Al -2.3794 -1.3737 0.2415", "Al -2.3794 -1.3737 4.0901", "O -3.3008 0.0000 3.2487", "O -1.4579 -2.7474 1.0829", "O -3.1083 -2.8586 3.2487", "O -1.6504 0.1112 1.0829", "O -0.7289 -1.2626 3.2487", "O -4.0298 -1.4849 1.0829"], "static_permittivity_in_r2SCAN_xx_yy_zz": [9.3, 9.3, 11.3], "supercells": {"small": {"atoms": 80, "nearest_image_Å": 9.5}, "main": {"atoms": 190, "nearest_image_Å": 12.7, "matrix": [[-2, -3, -1], [0, 2, -1], [3, 0, -1]], "k_point": [0.23, -0.23, -0.25]}, "large": {"atoms": 380, "nearest_image_Å": 16.1}}}, "notes_on_the_results": {"notes_with_values_in_HSE06_unless_they_name_another_method": ["Zr_Al(-3) has a state in which atoms of the host have left their sites to take the further electrons, which isn't counted. It would lie under the more positive charges for a Fermi level above 8.06 eV.", "Zr_Al(-2) has a state in which atoms of the host have left their sites to take the further electrons, which isn't counted. It would lie under the more positive charges for a Fermi level above 8.03 eV."]}, "run_times": ["search of many r²SCAN relaxations, four at a time, in the small cell, 10 runs (80 atoms): 388 to 1,720 s each on 16 vCPUs (AMD EPYC).", "r²SCAN relaxation, in the main cell, 49 runs: 32 to 328 s each on 8 vCPUs (AMD EPYC, Intel Xeon).", "HSE06 band edges, in the primitive cell (10 atoms): 9 s on 32 vCPUs (AMD EPYC).", "r²SCAN band edges, in the primitive cell, 2 runs (10 atoms): 8 to 29 s each on 32 vCPUs (AMD EPYC).", "HSE06 relaxation, in the main cell, 36 runs: 5 to 20 s each on one H100.", "r²SCAN relaxation, in the large cell: 32 s on 32 vCPUs (AMD EPYC).", "r²SCAN relaxation, in the large cell, 4 runs: 6 to 8 s each on one H100.", "PBE0 relaxation, in the main cell, 6 runs: 5 to 12 s each on one H100.", "PBE0 band edges, in the primitive cell (10 atoms): 10 s on 32 vCPUs (AMD EPYC)."]}